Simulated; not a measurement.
{"formula": "YNiRhGa2", "space_group": "I-4m2", "property": "plasma frequency and Fermi velocity", "method": {"name": "r²SCAN", "program": "The DFT code and BoltzTraP2 26.3.1", "known_error": "In our tests on 28 metals, its plasma frequencies missed the measured ones by 13% in the median and were mostly too high, most of all in the magnets Fe and FeSn, at 1.7 and 2.6 times the measured."}, "notes": ["BoltzTraP2 interpolated the bands from 264 irreducible k-points. The sums over the Fermi surface are at 300 K, without spin–orbit coupling. The plasma frequency is Drude's, unscreened. All electrons are taken to have one mean free path λ, which isn't calculated. Correlations that make electrons heavier are left out."], "caution": "The crystal's structure or ground state is in some doubt; see the notes after the results.", "values": {"plasma_frequency_eV": 4.83, "rms_fermi_velocity_1e5_m_per_s": 5.7, "resistivity_times_mean_free_path_1e-16_ohm_m2": 13.0, "lowest_plasma_frequency_eV": 4.03, "highest_plasma_frequency_eV": 6.13, "resistivity_times_mean_free_path_along_best_axis_1e-16_ohm_m2": 8.69, "resistivity_times_mean_free_path_along_worst_axis_1e-16_ohm_m2": 17.4}, "structure": {"cell": {"a": 4.044, "c": 10.298}, "sites": [["Y", "2a", 0, 0, 0], ["Ni", "2c", 0, 0.5, 0.25], ["Rh", "2d", 0, 0.5, 0.75], ["Ga", "4e", 0, 0, 0.3768]], "relaxed_in": "r²SCAN", "starting_structure": "a calculated one from the Alexandria database"}, "ground_state": {"method": "r²SCAN", "program": "dft", "energy_above_hull_meV_per_atom": 39, "magnetic_order": "none"}, "notes_on_the_results": {"notes": ["The plasma frequency is 4.03 eV in the ab plane and 6.13 along c, with a root mean square of 4.83. On their own k-mesh, these sums have 0.46 states per eV and atom at the Fermi level.", "The resistivity times λ is 17.4 × 10⁻¹⁶ Ω m² in the ab plane and 8.69 along c, with a harmonic mean of 13.0.", "The remaining notes are on the crystal's structure and ground state.", "Another structure of this formula, one built by analogy with a form of LaNiRhGa₂, in space group P4/nmm, lies 36 meV per atom below the crystal."]}, "run_times": {"this_property": ["r²SCAN single point with band energies, 3 runs (5 atoms, 512 k-points): from 19 s (bands at 89 k-points) to 54 s (bands at 320 k-points) on 4 vCPUs (Intel Xeon), summing to 1.7 min.", "BoltzTraP2, band interpolation and Boltzmann transport, 2 runs (5 atoms, 5 bands): 9 s (89 irreducible k-points) and 10 s (264 irreducible k-points) on 4 vCPUs (Intel Xeon).", "Together these used 7.9 vCPU-minutes."]}}